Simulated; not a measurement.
{"formula": "V4NiGeC2", "space_group": "P-6m2", "property": "orbital make-up of the electronic states", "method": {"name": "r²SCAN, with Löwdin's projections of the states", "program": "our DFT code", "known_error": "In our tests on 61 crystals, our DFT code and VASP agreed within 0.05 eV on a centre and 1 point on a share nine times in ten, but another choice of orbitals often changes a share by 10 to 60% of itself, and typically moves a centre by 0.1 eV, or by 0.3 for an early metal's d and 0.7 for a metal's p."}, "notes": ["Our DFT code projects the states on free atoms' orbitals, made orthogonal by Löwdin's method, and our own script averages over energy, so counts and shares are approximate.", "A shell's centre is the mean energy of the middle 80% of its filled states, over all its element's atoms, and its marks are the means around their 10% and 90% points. Its count includes its share of the bonds, so a formally empty shell has one too.", "Energies are from the Fermi level, and states are counted down to −12 eV, or −17 for V 3d, Ge 4s, Ge 4p and C 2p. A shell may have gaps between its marks, so its centre is a mean and needn't be a level. Weight in a distant band can pull a mark far out, and the centre too.", "Densities of states are of both spins, and are converged to about 5%, except beside narrow peaks and in dips. Those at the Fermi level are averaged over about 0.1 eV, so beside a steep edge they take in its tail.", "The rest of the states lies in shells that aren't named, such as most elements' outer s, or in no orbital, as between the atoms. Most metals' empty p shells aren't projected on, so their neighbours' counts and shares take in part of that weight."], "structure": {"cell": {"a": 2.917, "c": 12.214}, "sites": [["V", "2g", 0, 0, 0.3362], ["V", "2h", "1/3", "2/3", 0.1557], ["Ni", "1a", 0, 0, 0], ["Ge", "1d", "1/3", "2/3", 0.5], ["C", "2i", "2/3", "1/3", 0.2447]], "relaxed_in": "r²SCAN", "starting_structure": "a calculated one from the Open Quantum Materials Database"}, "values": {"filled_shells": {"V 3d": {"electrons_per_atom": 3.9, "centre_eV": -2.78, "lower_mark_eV": -6.7, "upper_mark_eV": -0.4}, "Ni 3d": {"electrons_per_atom": 8.8, "centre_eV": -2.01, "lower_mark_eV": -3.1, "upper_mark_eV": -0.7}, "Ge 4s": {"electrons_per_atom": 1.4, "centre_eV": -9.37, "lower_mark_eV": -12.3, "upper_mark_eV": -4.8}, "Ge 4p": {"electrons_per_atom": 2.8, "centre_eV": -4.26, "lower_mark_eV": null, "upper_mark_eV": -1.9}, "C 2p": {"electrons_per_atom": 3.3, "centre_eV": -4.75, "lower_mark_eV": -6.3, "upper_mark_eV": -3.3}}, "states_at_the_fermi_level_per_eV_per_atom": 0.5, "mean_states_per_eV_per_atom_in_ranges_from_the_fermi_level": {"−1.5 to 0 eV": 0.69, "−0.3 to 0 eV": 0.7, "0 to 0.3 eV": 0.52, "0 to 1.5 eV": 0.87}, "shares_at_the_fermi_level_percent": {"V 3d": 78, "Ni 3d": 11, "Ge 4p": 5, "C 2p": 2, "the rest": 4}, "states_at_the_fermi_level_per_eV_per_atom_of_its_element": {"V 3d": 0.78, "Ni 3d": 0.45, "Ge 4s": 0.009, "Ge 4p": 0.18, "C 2p": 0.037}}, "ground_state": {"method": "r²SCAN", "program": "our DFT code", "energy_above_hull_meV_per_atom": 108, "magnetic_order": "none"}, "notes_on_the_results": {"notes": ["Part of Ge 4p lies far down, among the s bands, which pull its lower mark down to −9.3 eV, so that isn't given as a value.", "Within 1.5 eV of the Fermi level the density of states, per eV and atom and averaged over about 0.1 eV, is highest (1.53) at the upper end of that range. Within 1.5 eV of the Fermi level it is lowest (0.47) at +0.10 eV."]}, "run_times": {"this_property": ["Our DFT code, r²SCAN single point with density of states (8 atoms, 588 k-points, 4,056-point k-mesh for the density of states): 67 s on 4 vCPUs (AMD EPYC)."]}}